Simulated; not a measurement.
{"series": "infrared bands: dissociative adsorption, as the site changes (reaction: Ge₂H₆(g) → GeH₃* + GeH₃*; crystal: Si; face: (001)-2×1; cover of the other sites: H; site's atoms: Si and Ge)", "what_changes": "the site", "about": "These values are gathered from the members' own records, and the series may have further members that aren't given here. A pair of members is compared in the methods that have both. The methods disagree on it if two put it in opposite orders, each by more than any stated margin, and it's otherwise too close to tell if one is within that margin. Signs are counted likewise. A percentage is null where the mean size is within the margin. Agreement between methods doesn't show that they're right.", "quantities": [{"quantity": "the harmonic wavenumber of the mean M–H stretch of MH₃, after the step, in cm⁻¹", "methods_and_checks": ["Plane-wave PAW DFT on slabs in VASP 6.6.1, with each method's force constants at its own minimum, for the atoms around the named group alone. In the quantity's name, M stands for an added group's central atom, A for one of the face's own atoms other than C, N, O or a chalcogen, and Hal for a halogen. A mean is over r²SCAN+rVV10's modes of that motion, by our code's assignment, whatever their phase or intensity, so neither it nor a highest mode need be where a member's band peaks. The other methods' modes are matched to those. Anharmonicity, which these values lack, lowers a stretch of H by about 4%, or more if it's hydrogen-bonded. Against 31 measured bands of groups on semiconductors, r²SCAN+rVV10's wavenumbers (with anharmonicity for stretches of H, and otherwise harmonic) are a median 0.6% off, or 12 cm⁻¹, with 12 too high. 30 are within 6%, and the worst is 7% off. Of 23 differences of 20 cm⁻¹ or more between like bands, 23 have the right sign, and their median error is 30%. That passed our marks, which were a median of 2.5%, nine in ten within 6%, four signs in five, and differences to 50%."], "members": [{"member": "at neighbouring atoms of two dimers in one row (bare Si and bare Ge)", "note": "Here it mixes the Ge–H stretch of GeH₃ on Ge (50%) and the Ge–H stretch of GeH₃ on Si (50%).", "r²SCAN+rVV10": 2137.0, "rev-vdW-DF2": 2056.0, "PBEsol": 2074.0}, {"member": "at the two atoms of one dimer (bare Si and bare Ge)", "note": "Here it mixes the Ge–H stretch of GeH₃ on Ge (50%) and the Ge–H stretch of GeH₃ on Si (50%).", "r²SCAN+rVV10": 2132.0, "rev-vdW-DF2": 2056.0, "PBEsol": 2074.0}], "agreement": {"margin": 10.0, "all methods": {"on_each_member's_sign": {"agree": 2, "disagree": 0}, "on_each_pair's_order": {"agree": 0, "disagree": 0, "too_close_to_tell": 1}}, "rev-vdW-DF2 against r²SCAN+rVV10": {"on_each_member's_sign": {"agree": 2, "disagree": 0}, "on_each_pair's_order": {"agree": 0, "disagree": 0, "too_close_to_tell": 1}, "mean_difference": -78.5, "mean_absolute_difference_as_percent_of_the_mean_size": 3.7, "mean_absolute_difference_in_changes_between_members_as_percent_of_their_mean_size": null}, "PBEsol against r²SCAN+rVV10": {"on_each_member's_sign": {"agree": 2, "disagree": 0}, "on_each_pair's_order": {"agree": 0, "disagree": 0, "too_close_to_tell": 1}, "mean_difference": -60.5, "mean_absolute_difference_as_percent_of_the_mean_size": 2.8, "mean_absolute_difference_in_changes_between_members_as_percent_of_their_mean_size": null}}}, {"quantity": "the harmonic wavenumber of the mean umbrella of MH₃, after the step, in cm⁻¹", "methods_and_checks": ["Plane-wave PAW DFT on slabs in VASP 6.6.1, with each method's force constants at its own minimum, for the atoms around the named group alone. In the quantity's name, M stands for an added group's central atom, A for one of the face's own atoms other than C, N, O or a chalcogen, and Hal for a halogen. A mean is over r²SCAN+rVV10's modes of that motion, by our code's assignment, whatever their phase or intensity, so neither it nor a highest mode need be where a member's band peaks. The other methods' modes are matched to those. Anharmonicity, which these values lack, lowers a stretch of H by about 4%, or more if it's hydrogen-bonded. Against 31 measured bands of groups on semiconductors, r²SCAN+rVV10's wavenumbers (with anharmonicity for stretches of H, and otherwise harmonic) are a median 0.6% off, or 12 cm⁻¹, with 12 too high. 30 are within 6%, and the worst is 7% off. Of 23 differences of 20 cm⁻¹ or more between like bands, 23 have the right sign, and their median error is 30%. That passed our marks, which were a median of 2.5%, nine in ten within 6%, four signs in five, and differences to 50%."], "members": [{"member": "at neighbouring atoms of two dimers in one row (bare Si and bare Ge)", "note": "Here it mixes the umbrella of GeH₃ on Si (50%) and the umbrella of GeH₃ on Ge (50%).", "r²SCAN+rVV10": 771.0, "rev-vdW-DF2": 745.0, "PBEsol": 734.0}, {"member": "at the two atoms of one dimer (bare Si and bare Ge)", "note": "Here it mixes the umbrella of GeH₃ on Ge (50%) and the umbrella of GeH₃ on Si (50%).", "r²SCAN+rVV10": 772.0, "rev-vdW-DF2": 744.0, "PBEsol": 733.0}], "agreement": {"margin": 10.0, "all methods": {"on_each_member's_sign": {"agree": 2, "disagree": 0}, "on_each_pair's_order": {"agree": 0, "disagree": 0, "too_close_to_tell": 1}}, "rev-vdW-DF2 against r²SCAN+rVV10": {"on_each_member's_sign": {"agree": 2, "disagree": 0}, "on_each_pair's_order": {"agree": 0, "disagree": 0, "too_close_to_tell": 1}, "mean_difference": -27.0, "mean_absolute_difference_as_percent_of_the_mean_size": 3.5, "mean_absolute_difference_in_changes_between_members_as_percent_of_their_mean_size": null}, "PBEsol against r²SCAN+rVV10": {"on_each_member's_sign": {"agree": 2, "disagree": 0}, "on_each_pair's_order": {"agree": 0, "disagree": 0, "too_close_to_tell": 1}, "mean_difference": -38.0, "mean_absolute_difference_as_percent_of_the_mean_size": 4.9, "mean_absolute_difference_in_changes_between_members_as_percent_of_their_mean_size": null}}}]}